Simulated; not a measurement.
{"formula": "Sb2S3", "space_group": "P-1", "property": "spin–orbit splittings at the band edges", "method": {"name": "r²SCAN with spin–orbit coupling", "program": "dft", "known_error": "In our tests on 11 semiconductors with no atom heavier than tellurium, r²SCAN's split-off energies were typically 5% under the measured ones (in Carrier and Wei, arXiv:cond-mat/0403409), while its gaps are usually too narrow, and its spin splittings have had only one test against measurement (Sakano et al., arXiv:1205.3005)."}, "notes": ["The bands, and so the gap, were made self-consistent with spin–orbit coupling, with no atom moved.", "The crystal has an inversion, which with time reversal keeps every level twofold, so no band's spins are split.", "Coordinates of k are in the reciprocal axes of the conventional cell.", "The remaining notes are on the crystal's structure and ground state.", "The gap in r²SCAN+rVV10 is typically 20 to 30% too narrow, by our tests."], "caution": "The crystal's structure or ground state is in some doubt; see the notes after the results.", "structure": {"cell": {"a": 6.211, "b": 8.804, "c": 10.501, "alpha": 100.19, "beta": 97.85, "gamma": 89.09}, "sites": [["Sb", "2i", 0.0624, 0.1378, 0.1507], ["Sb", "2i", 0.1632, 0.8184, 0.3454], ["Sb", "2i", 0.42, 0.6965, 0.6632], ["Sb", "2i", 0.3882, 0.3664, 0.8343], ["S", "2i", 0.0593, 0.0904, 0.3766], ["S", "2i", 0.0383, 0.27, 0.8752], ["S", "2i", 0.2321, 0.394, 0.2366], ["S", "2i", 0.2777, 0.4308, 0.6141], ["S", "2i", 0.3106, 0.7678, 0.8841], ["S", "2i", 0.4879, 0.892, 0.2608]], "relaxed_in": "r²SCAN+rVV10", "starting_structure": "a guess, made by putting other elements into another crystal's structure, and relaxing or resizing it with learned potentials"}, "values": {"r²SCAN_gap_without_the_coupling_eV": 1.97, "r²SCAN_gap_with_the_coupling_eV": 1.94, "valence_top_at": "near k = (0.15, 0.02, −0.21)", "conduction_bottom_at": "zone-boundary point k = (0.5, −0.5, 0)", "valence_spin_splitting_meV": 0, "valence_spin_splitting_coefficient_α_eV_Å": 0, "conduction_spin_splitting_meV": 0, "conduction_spin_splitting_coefficient_α_eV_Å": 0}, "measured": ["Measured on Sb2S3 (orthorhombic stibnite, Pnma): band gap 1.7 eV (single crystal, optical absorption).", "Measured on Sb2S3 (stibnite, Pnma): band gap 1.72 eV.", "Measured on Sb2S3 (Pnma): band gap 1.78 eV (298 K, direct)."], "ground_state": {"method": "r²SCAN+rVV10", "program": "dft", "energy_above_hull_meV_per_atom": 39, "magnetic_order": "none"}, "notes_on_the_results": {"notes": ["Without the coupling, neither edge is a threefold level that lies clear of the other bands, so no split-off energy is given.", "The remaining notes are on the crystal's structure and ground state.", "The crystal lies 39 meV per atom above another structure of this formula, one from the Materials Project in space group Pnma, whose strongest bonds, judged by their lengths, form chains."]}, "run_times": {"this_property": ["r²SCAN single point (20 atoms, 24 k-points): 18 s on 4 vCPUs (AMD EPYC).", "r²SCAN single point (20 atoms, 72 k-points): 14 s on 16 vCPUs (AMD EPYC).", "r²SCAN single point with band energies, 3 runs (20 atoms, 24 k-points): from 9 s (bands at 15 k-points) to 14 s (bands at 45 k-points) on 16 vCPUs (AMD EPYC), summing to 36 s.", "r²SCAN+SOC single point with band energies (20 atoms, 24 k-points, with a search for the band edges over many further k-points): 23 s on 16 vCPUs (AMD EPYC).", "Together these used 21 vCPU-minutes."]}}